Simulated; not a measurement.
{"material": "Lu on AlN(000-1)", "family": "contacts to nitride semiconductors", "design": {"semiconductor": "AlN", "face": "(000-1)", "contact": "Lu"}, "name": "Lu on AlN(000-1)", "semiconductor": "AlN", "semiconductor_face": "(000-1)", "contact": "Lu", "contact_structure": "hcp", "contact_space_group": "P6_3/mmc", "spin": "none, so any magnetic order is left out", "terminating_element": null, "segregated_element": null, "method": "Periodic cells of alternating semiconductor and contact, each with two interfaces and its own orientation of the contact, which takes the strain. The learned potential PET-MAD chose each cell's endings and arrangement. Our DFT code then relaxed all but the semiconductor's middle in r²SCAN (PAW, 480 eV). That build's own runs of the bulk crystals set its energies and levels against tables of the crystals' lattices, energies of formation and HSE06 band edges. Those tables and the comparison with measurements were made beforehand, with older builds of our DFT code. A barrier joins r²SCAN's Fermi level to the bulk's HSE06 band edges through the electrostatic potential in that middle, with spin–orbit coupling in the valence edge. It is the named face's, and the interface energy is the mean of that face's and the opposite one's. The interface energy is against the bulk semiconductor and the strained contact, whose strain energy is the learned potential's, at the chemical potentials given, which are in the middle of any range that is left free, and against the pure element for any added atoms. That with no reservoir has each cell at the potentials that favour it least, of those that the two crystals allow. A relaxation has settled once its forces are under 0.12 eV/Å and the next step promises under 0.03 eV, or once they are under 0.35 eV/Å and two steps have gained under 0.03 eV.", "check_against_measurements": {"summary": "This method failed its comparison with measurements on such contacts. Against published electron barriers of 13 contacts on GaN and AlN, it was 1.16 eV off (root mean square), though studies of n-type and p-type layers differ by more than that among themselves. Within one study, the difference between two contacts was 1.00 eV off, which is worse than the 0.42 eV of predicting none. AlGaN₂, BN, most compounds and interface energies are unchecked. That comparison came before the search was made to favour stoichiometric faces, and a rerun of most of its cases was still worse than predicting none. The calculated gaps of GaN and AlN are 3.15 and 5.61 eV, against a measured 3.43 (Liu et al., MRS Proceedings) and 6.02 (Physical Review B 82, 075208, 2010). So these values are this method's, and aren't known to be a real contact's.", "properties": {}}, "notes": ["on this polar face the barrier is rough, as the potential's slope in the semiconductor's middle is followed in a straight line to the face", "the 4f electrons of Lu are held in the core, as for a trivalent atom", "every interface is clean and at 0 K; the search lets the outer 3 to 4 Å of each crystal mix, which for a reactive metal can take up most or all of the contact, as that may be only 11 Å thick", "the search is short and can miss the lowest arrangement, and the barriers have no image lowering or band bending", "the k-mesh is shifted to leave out the zone's centre, so states at a band's very edge aren't sampled; a negative barrier means that the Fermi level lies in the band, and its size is rough", "VASP supplied the band edges' small steps from the k-mesh to the true extrema, and the spin–orbit shift", "in choosing the cells, any more or less N than a stoichiometric face has was priced at whichever end of the semiconductor's range of chemical potentials favours it least", "the search could add or remove outer atoms, so the element that meets the contact needn't be the one that usually ends this face"], "caution": "Some of these results are doubtful; see the notes after them.", "electron_barrier_eV": 1.62, "hole_barrier_eV": 3.99, "hse06_band_gap_eV": 5.61, "interface_energy_J_per_m2": 0.68, "interface_energy_with_no_reservoir_J_per_m2": 0.87, "values_are": "means over the cells", "cells_without_a_result": 0, "barrier_standard_error_eV": 0.19, "barrier_standard_error_is": "from the 0.27 eV by which such a contact's cells usually scatter", "chemical_potentials_against_the_elements_eV": {"Al": -1.63, "N": -1.63, "Lu": 0.0}, "cells": [{"contact_face": "(0001)", "contact_strains_percent": [1.9, 1.9], "area_angstrom2": 33.4, "formula": "Al36Lu19N37", "electron_barrier_eV": 1.58, "hole_barrier_eV": 4.03, "interface_energy_J_per_m2": 0.31, "rough_electron_barrier_at_the_opposite_face_eV": 3.05, "k_mesh": [6, 6, 1], "largest_force_eV_per_angstrom": 0.096, "relaxation_settled": true, "thickest_mixed_layer_angstrom": 2.2, "contact_atoms": 19, "contact_atoms_over_3.6_angstrom_from_the_semiconductors": 8, "structure_from_the_learned_potential": {"lattice_angstrom": [[6.212, 0.0, 0.0], [3.106, 5.38, 0.0], [-1.084, 2.338, 39.13]], "species": ["Lu", "Lu", "Lu", "Lu", "Lu", "Lu", "Al", "Lu", "Al", "Al", "Al", "N", "N", "N", "N", "Al", "Al", "Al", "Al", "N", "N", "N", "N", "Al", "Al", "Al", "Al", "N", "N", "N", "N", "Al", "Al", "Al", "Al", "N", "N", "N", "N", "Al", "Al", "Al", "Al", "N", "N", "N", "N", "Al", "Al", "Al", "Al", "N", "N", "N", "N", "Al", "Al", "Al", "Al", "N", "N", "N", "N", "Al", "Al", "Al", "Al", "N", "N", "N", "N", "Al", "Al", "Al", "Al", "N", "N", "N", "N", "Lu", "Lu", "Lu", "N", "Lu", "Lu", "Lu", "Lu", "Lu", "Lu", "Lu", "Lu", "Lu"], "cartesian_positions_angstrom": [[7.721, 4.558, -16.149], [4.506, 2.831, -16.145], [1.451, 0.994, -15.685], [6.115, 3.601, -13.453], [4.541, 0.978, -13.455], [3.005, 3.66, -12.866], [1.324, 1.018, -12.716], [6.229, 5.369, -10.576], [4.689, 2.672, -10.33], [7.722, 2.648, -10.263], [6.229, 0.061, -10.263], [3.097, 3.592, -9.789], [6.202, 3.484, -9.634], [4.742, 0.957, -9.633], [1.499, 0.93, -9.585], [3.104, 3.588, -7.772], [6.208, 3.577, -7.748], [4.665, 0.905, -7.748], [1.554, 0.897, -7.719], [6.221, 5.374, -7.177], [4.644, 2.698, -7.178], [1.563, 2.699, -7.175], [3.103, 5.367, -7.175], [-0.001, -0.006, -5.264], [7.769, 2.694, -5.264], [6.216, 5.377, -5.267], [4.654, 2.693, -5.266], [4.66, 0.898, -4.688], [6.211, 3.584, -4.688], [1.553, 0.896, -4.693], [3.106, 3.586, -4.68], [4.659, 0.897, -2.781], [6.212, 3.586, -2.781], [1.553, 0.897, -2.781], [3.106, 3.586, -2.781], [0.0, 0.0, -2.193], [7.765, 2.69, -2.193], [6.212, 5.38, -2.193], [4.659, 2.69, -2.193], [0.0, 0.0, -0.294], [7.765, 2.69, -0.294], [6.212, 5.38, -0.294], [4.659, 2.69, -0.294], [4.659, 0.897, 0.294], [6.212, 3.586, 0.294], [1.553, 0.897, 0.294], [3.106, 3.586, 0.294], [4.659, 0.897, 2.193], [6.212, 3.586, 2.193], [1.553, 0.897, 2.193], [3.106, 3.586, 2.193], [0.0, 0.0, 2.781], [7.765, 2.69, 2.781], [6.212, 5.38, 2.781], [4.659, 2.69, 2.781], [0.002, 0.001, 4.669], [7.766, 2.69, 4.668], [6.21, 5.381, 4.669], [4.66, 2.687, 4.667], [4.659, 0.894, 5.285], [6.211, 3.586, 5.28], [1.552, 0.9, 5.29], [3.108, 3.586, 5.28], [6.211, 3.592, 7.155], [3.109, 3.592, 7.157], [4.659, 0.881, 7.165], [1.548, 0.903, 7.174], [4.662, 2.683, 7.778], [7.765, 2.709, 7.788], [6.205, 5.375, 7.789], [3.108, 5.373, 7.794], [4.668, 2.629, 9.63], [7.78, 2.736, 9.653], [3.057, 0.016, 9.658], [0.024, -0.001, 9.674], [1.541, 0.94, 10.266], [4.652, 0.856, 10.32], [3.132, 3.583, 10.399], [6.202, 3.594, 10.42], [7.593, 4.913, 12.211], [4.611, 3.416, 12.318], [1.328, 1.584, 12.395], [6.584, 3.3, 13.622], [5.637, 5.027, 14.975], [5.569, 1.629, 15.003], [2.332, 3.332, 15.017], [3.476, 1.54, 17.735], [6.583, 3.34, 17.786], [3.487, 5.128, 17.723], [2.397, 3.342, 20.426], [5.57, 5.093, 20.426], [5.573, 1.584, 20.406]]}, "structure_relaxed_in_r2scan": {"lattice_angstrom": [[6.212, 0.0, 0.0], [3.106, 5.38, 0.0], [-0.794, 2.272, 39.227]], "species": ["Lu", "Lu", "Lu", "Lu", "Lu", "Lu", "Al", "Lu", "Al", "Al", "Al", "N", "N", "N", "N", "Al", "Al", "Al", "Al", "N", "N", "N", "N", "Al", "Al", "Al", "Al", "N", "N", "N", "N", "Al", "Al", "Al", "Al", "N", "N", "N", "N", "Al", "Al", "Al", "Al", "N", "N", "N", "N", "Al", "Al", "Al", "Al", "N", "N", "N", "N", "Al", "Al", "Al", "Al", "N", "N", "N", "N", "Al", "Al", "Al", "Al", "N", "N", "N", "N", "Al", "Al", "Al", "Al", "N", "N", "N", "N", "Lu", "Lu", "Lu", "N", "Lu", "Lu", "Lu", "Lu", "Lu", "Lu", "Lu", "Lu", "Lu"], "cartesian_positions_angstrom": [[7.668, 4.617, -16.225], [4.402, 2.923, -16.16], [1.382, 1.048, -15.835], [6.171, 3.538, -13.472], [4.497, 0.971, -13.479], [3.042, 3.68, -12.866], [1.372, 0.974, -12.781], [6.245, 5.354, -10.575], [4.688, 2.669, -10.338], [7.738, 2.662, -10.28], [6.228, 0.049, -10.271], [3.108, 3.591, -9.756], [6.208, 3.479, -9.63], [4.747, 0.951, -9.63], [1.501, 0.935, -9.616], [3.111, 3.586, -7.786], [6.212, 3.573, -7.76], [4.671, 0.904, -7.761], [1.556, 0.899, -7.75], [6.221, 5.375, -7.178], [4.65, 2.696, -7.164], [1.567, 2.696, -7.168], [3.111, 5.369, -7.169], [0.002, -0.005, -5.272], [7.771, 2.693, -5.272], [6.216, 5.378, -5.278], [4.656, 2.692, -5.27], [4.662, 0.896, -4.679], [6.214, 3.585, -4.678], [1.556, 0.896, -4.681], [3.108, 3.587, -4.669], [4.659, 0.897, -2.781], [6.212, 3.586, -2.781], [1.553, 0.897, -2.781], [3.106, 3.586, -2.781], [0.0, 0.0, -2.193], [7.765, 2.69, -2.193], [6.212, 5.38, -2.193], [4.659, 2.69, -2.193], [0.0, 0.0, -0.294], [7.765, 2.69, -0.294], [6.212, 5.38, -0.294], [4.659, 2.69, -0.294], [4.659, 0.897, 0.294], [6.212, 3.586, 0.294], [1.553, 0.897, 0.294], [3.106, 3.586, 0.294], [4.659, 0.897, 2.193], [6.212, 3.586, 2.193], [1.553, 0.897, 2.193], [3.106, 3.586, 2.193], [0.0, 0.0, 2.781], [7.765, 2.69, 2.781], [6.212, 5.38, 2.781], [4.659, 2.69, 2.781], [-0.016, 0.002, 4.674], [7.745, 2.69, 4.674], [6.192, 5.38, 4.676], [4.64, 2.687, 4.674], [4.639, 0.894, 5.279], [6.188, 3.585, 5.275], [1.533, 0.899, 5.28], [3.086, 3.587, 5.269], [6.168, 3.59, 7.167], [3.067, 3.591, 7.156], [4.621, 0.881, 7.173], [1.52, 0.902, 7.178], [4.61, 2.682, 7.762], [7.726, 2.707, 7.761], [6.169, 5.374, 7.771], [3.074, 5.374, 7.769], [4.57, 2.631, 9.634], [7.703, 2.728, 9.648], [3.03, -0.001, 9.676], [-0.01, 0.013, 9.667], [1.508, 0.942, 10.24], [4.609, 0.852, 10.296], [3.049, 3.593, 10.392], [6.129, 3.576, 10.312], [7.862, 4.877, 12.181], [5.006, 3.367, 12.31], [1.792, 1.481, 12.371], [6.958, 3.173, 13.549], [5.941, 4.954, 14.917], [5.866, 1.585, 14.958], [2.609, 3.312, 15.005], [3.7, 1.502, 17.728], [6.812, 3.327, 17.805], [3.731, 5.11, 17.718], [2.627, 3.302, 20.436], [5.776, 5.06, 20.483], [5.778, 1.508, 20.386]]}}, {"contact_face": "(0001)", "contact_strains_percent": [0.1, 0.1], "area_angstrom2": 75.2, "formula": "Al81Lu49N81", "electron_barrier_eV": 1.65, "hole_barrier_eV": 3.96, "interface_energy_J_per_m2": 1.04, "rough_electron_barrier_at_the_opposite_face_eV": 3.03, "k_mesh": [4, 4, 1], "largest_force_eV_per_angstrom": 0.046, "relaxation_settled": true, "thickest_mixed_layer_angstrom": 2.6, "contact_atoms": 49, "contact_atoms_over_3.6_angstrom_from_the_semiconductors": 32, "structure_from_the_learned_potential": {"lattice_angstrom": [[9.318, 0.0, 0.0], [4.659, 8.069, 0.0], [-4.442, -3.308, 41.648]], "species": ["Lu", "Lu", "Lu", "Lu", "Lu", "Lu", "Lu", "Lu", "Al", "Lu", "Lu", "Lu", "Lu", "Lu", "Lu", "Al", "Al", "Al", "Al", "Al", "Al", "Al", "Al", "N", "N", "N", "N", "N", "N", "N", "N", "N", "Al", "Al", "Al", "Al", "Al", "Al", "Al", "Al", "Al", "N", "N", "N", "N", "N", "N", "N", "N", "N", "Al", "Al", "Al", "Al", "Al", "Al", "Al", "Al", "Al", "N", "N", "N", "N", "N", "N", "N", "N", "N", "Al", "Al", "Al", "Al", "Al", "Al", "Al", "Al", "Al", "N", "N", "N", "N", "N", "N", "N", "N", "N", "Al", "Al", "Al", "Al", "Al", "Al", "Al", "Al", "Al", "N", "N", "N", "N", "N", "N", "N", "N", "N", "Al", "Al", "Al", "Al", "Al", "Al", "Al", "Al", "Al", "N", "N", "N", "N", "N", "N", "N", "N", "N", "Al", "Al", "Al", "Al", "Al", "Al", "Al", "Al", "Al", "N", "N", "N", "N", "N", "N", "N", "N", "N", "Al", "Al", "Al", "Al", "Al", "Al", "Al", "Al", "Al", "N", "N", "N", "N", "N", "N", "N", "N", "N", "Al", "Al", "Al", "Al", "Al", "Al", "Al", "Al", "Al", "N", "N", "N", "N", "N", "N", "N", "N", "N", "Lu", "Lu", "Lu", "Lu", "Lu", "Lu", "Lu", "Lu", "Lu", "Lu", "Lu", "Lu", "Lu", "Lu", "Lu", "Lu", "Lu", "Lu", "Lu", "Lu", "Lu", "Lu", "Lu", "Lu", "Lu", "Lu", "Lu", "Lu", "Lu", "Lu", "Lu", "Lu", "Lu", "Lu", "Lu"], "cartesian_positions_angstrom": [[10.941, 4.528, -15.835], [7.502, 3.232, -15.816], [8.138, 6.781, -15.78], [4.274, 2.18, -15.712], [0.986, 1.146, -15.624], [11.54, 7.877, -15.635], [4.803, 5.644, -15.535], [8.932, 4.674, -13.482], [11.865, 6.14, -13.054], [4.776, 0.359, -12.982], [6.301, 7.151, -12.965], [2.583, 3.034, -12.937], [8.276, 1.182, -12.948], [5.92, 3.636, -12.893], [9.353, 5.46, -10.582], [4.604, 2.622, -10.334], [3.15, 5.371, -10.32], [7.748, 2.741, -10.305], [4.728, 8.048, -10.279], [6.317, 0.009, -10.277], [3.081, 0.037, -10.269], [6.212, 5.4, -10.249], [10.772, 2.653, -10.087], [7.832, 0.935, -9.734], [6.149, 3.574, -9.731], [3.066, 3.559, -9.727], [4.702, 0.853, -9.697], [4.664, 6.264, -9.668], [11.025, 6.342, -9.616], [7.672, 6.35, -9.613], [1.56, 0.888, -9.588], [9.261, 3.544, -9.583], [7.782, 0.909, -7.769], [6.194, 3.582, -7.77], [3.101, 3.585, -7.756], [4.671, 0.881, -7.754], [4.658, 6.27, -7.751], [10.896, 6.283, -7.742], [7.76, 6.287, -7.736], [9.294, 3.604, -7.709], [1.56, 0.884, -7.694], [4.649, 2.68, -7.207], [6.232, 0.013, -7.186], [7.741, 2.69, -7.18], [6.209, 5.367, -7.182], [13.97, 8.063, -7.175], [3.117, 5.363, -7.172], [9.324, 5.4, -7.171], [10.866, 2.696, -7.179], [3.123, 0.005, -7.155], [-0.004, -0.003, -5.26], [10.871, 2.693, -5.26], [12.428, 5.375, -5.262], [7.773, 8.069, -5.253], [4.658, 2.687, -5.274], [6.211, 5.375, -5.267], [10.879, 8.074, -5.268], [7.756, 2.688, -5.264], [9.321, 5.388, -5.262], [7.767, 0.898, -4.685], [9.313, 3.588, -4.694], [10.876, 6.279, -4.69], [1.552, 0.897, -4.692], [3.108, 3.582, -4.689], [4.66, 6.274, -4.687], [4.665, 0.898, -4.688], [6.206, 3.584, -4.689], [7.763, 6.274, -4.686], [7.765, 0.897, -2.781], [9.318, 3.586, -2.781], [10.871, 6.276, -2.781], [1.553, 0.897, -2.781], [3.106, 3.586, -2.781], [4.659, 6.276, -2.781], [4.659, 0.897, -2.781], [6.212, 3.586, -2.781], [7.765, 6.276, -2.781], [0.0, 0.0, -2.193], [10.871, 2.69, -2.193], [12.424, 5.38, -2.193], [7.765, 8.069, -2.193], [4.659, 2.69, -2.193], [6.212, 5.38, -2.193], [10.871, 8.069, -2.193], [7.765, 2.69, -2.193], [9.318, 5.38, -2.193], [0.0, 0.0, -0.294], [10.871, 2.69, -0.294], [12.424, 5.38, -0.294], [7.765, 8.069, -0.294], [4.659, 2.69, -0.294], [6.212, 5.38, -0.294], [10.871, 8.069, -0.294], [7.765, 2.69, -0.294], [9.318, 5.38, -0.294], [7.765, 0.897, 0.294], [9.318, 3.586, 0.294], [10.871, 6.276, 0.294], [1.553, 0.897, 0.294], [3.106, 3.586, 0.294], [4.659, 6.276, 0.294], [4.659, 0.897, 0.294], [6.212, 3.586, 0.294], [7.765, 6.276, 0.294], [7.765, 0.897, 2.193], [9.318, 3.586, 2.193], [10.871, 6.276, 2.193], [1.553, 0.897, 2.193], [3.106, 3.586, 2.193], [4.659, 6.276, 2.193], [4.659, 0.897, 2.193], [6.212, 3.586, 2.193], [7.765, 6.276, 2.193], [0.0, 0.0, 2.781], [10.871, 2.69, 2.781], [12.424, 5.38, 2.781], [7.765, 8.069, 2.781], [4.659, 2.69, 2.781], [6.212, 5.38, 2.781], [10.871, 8.069, 2.781], [7.765, 2.69, 2.781], [9.318, 5.38, 2.781], [0.0, -0.002, 4.668], [10.873, 2.687, 4.668], [12.424, 5.38, 4.669], [7.766, 8.069, 4.672], [4.658, 2.691, 4.668], [6.214, 5.382, 4.668], [10.868, 8.07, 4.668], [7.766, 2.69, 4.666], [9.32, 5.38, 4.668], [7.763, 0.894, 5.279], [9.32, 3.586, 5.278], [10.873, 6.276, 5.289], [1.55, 0.893, 5.287], [3.105, 3.587, 5.288], [4.658, 6.274, 5.289], [4.658, 0.9, 5.287], [6.211, 3.588, 5.279], [7.768, 6.275, 5.287], [9.328, 3.587, 7.15], [6.205, 3.596, 7.151], [7.759, 0.887, 7.151], [1.55, 0.883, 7.168], [7.776, 6.28, 7.169], [4.657, 6.273, 7.169], [10.874, 6.277, 7.169], [4.649, 0.905, 7.169], [3.104, 3.589, 7.168], [7.765, 2.69, 7.758], [7.765, 8.068, 7.79], [1.553, 2.682, 7.788], [6.217, 5.383, 7.791], [6.206, 0.003, 7.791], [9.33, 5.369, 7.794], [13.96, 8.063, 7.795], [4.661, 2.706, 7.794], [3.106, 5.379, 7.811], [7.766, 2.692, 9.6], [1.546, 2.618, 9.649], [6.277, 5.408, 9.654], [6.157, 0.044, 9.654], [9.349, 5.359, 9.665], [13.942, 8.056, 9.666], [4.662, 2.726, 9.666], [3.107, -0.001, 9.675], [3.106, 5.38, 9.68], [4.632, 0.937, 10.296], [1.531, 0.854, 10.297], [7.812, 6.276, 10.301], [9.332, 3.559, 10.377], [6.228, 3.611, 10.38], [7.735, 0.902, 10.379], [10.884, 6.288, 10.382], [3.087, 3.591, 10.381], [4.661, 6.26, 10.388], [10.984, 3.966, 12.214], [5.036, 4.826, 12.219], [11.933, 7.31, 12.22], [7.761, 2.673, 12.339], [1.183, 0.323, 12.46], [8.437, 6.213, 12.467], [4.374, 1.485, 12.466], [9.768, 2.348, 15.032], [7.074, 4.596, 15.038], [6.472, 1.138, 15.038], [3.722, 3.481, 15.08], [10.48, 5.815, 15.082], [4.47, 6.871, 15.086], [3.112, 0.004, 15.14], [1.107, 0.404, 17.776], [4.459, 1.55, 17.779], [7.772, 2.695, 17.767], [5.108, 5.0, 17.783], [11.099, 3.851, 17.779], [8.433, 6.141, 17.774], [11.768, 7.309, 17.782], [9.769, 2.323, 20.488], [3.772, 3.472, 20.508], [7.104, 4.618, 20.488], [4.449, 6.929, 20.491], [10.429, 5.772, 20.491], [7.77, 8.079, 20.491], [6.443, 1.164, 20.496], [1.094, 0.432, 23.211], [4.438, 1.545, 23.199], [7.784, 2.714, 23.206], [5.121, 5.009, 23.219], [11.064, 3.866, 23.238], [8.436, 6.145, 23.209], [11.773, 7.296, 23.19]]}, "structure_relaxed_in_r2scan": {"lattice_angstrom": [[9.318, 0.0, 0.0], [4.659, 8.069, 0.0], [-4.462, -3.299, 41.824]], "species": ["Lu", "Lu", "Lu", "Lu", "Lu", "Lu", "Lu", "Lu", "Al", "Lu", "Lu", "Lu", "Lu", "Lu", "Lu", "Al", "Al", "Al", "Al", "Al", "Al", "Al", "Al", "N", "N", "N", "N", "N", "N", "N", "N", "N", "Al", "Al", "Al", "Al", "Al", "Al", "Al", "Al", "Al", "N", "N", "N", "N", "N", "N", "N", "N", "N", "Al", "Al", "Al", "Al", "Al", "Al", "Al", "Al", "Al", "N", "N", "N", "N", "N", "N", "N", "N", "N", "Al", "Al", "Al", "Al", "Al", "Al", "Al", "Al", "Al", "N", "N", "N", "N", "N", "N", "N", "N", "N", "Al", "Al", "Al", "Al", "Al", "Al", "Al", "Al", "Al", "N", "N", "N", "N", "N", "N", "N", "N", "N", "Al", "Al", "Al", "Al", "Al", "Al", "Al", "Al", "Al", "N", "N", "N", "N", "N", "N", "N", "N", "N", "Al", "Al", "Al", "Al", "Al", "Al", "Al", "Al", "Al", "N", "N", "N", "N", "N", "N", "N", "N", "N", "Al", "Al", "Al", "Al", "Al", "Al", "Al", "Al", "Al", "N", "N", "N", "N", "N", "N", "N", "N", "N", "Al", "Al", "Al", "Al", "Al", "Al", "Al", "Al", "Al", "N", "N", "N", "N", "N", "N", "N", "N", "N", "Lu", "Lu", "Lu", "Lu", "Lu", "Lu", "Lu", "Lu", "Lu", "Lu", "Lu", "Lu", "Lu", "Lu", "Lu", "Lu", "Lu", "Lu", "Lu", "Lu", "Lu", "Lu", "Lu", "Lu", "Lu", "Lu", "Lu", "Lu", "Lu", "Lu", "Lu", "Lu", "Lu", "Lu", "Lu"], "cartesian_positions_angstrom": [[10.994, 4.499, -15.963], [7.534, 3.216, -15.944], [8.162, 6.769, -15.927], [4.288, 2.142, -15.936], [0.974, 1.103, -15.834], [11.594, 7.834, -15.816], [4.885, 5.603, -15.73], [9.012, 4.67, -13.537], [12.08, 6.064, -13.159], [4.871, 0.323, -13.096], [6.307, 7.148, -13.039], [2.625, 2.881, -13.036], [8.3, 1.222, -13.026], [5.919, 3.674, -12.937], [9.319, 5.427, -10.558], [4.612, 2.613, -10.379], [3.15, 5.366, -10.353], [7.733, 2.723, -10.332], [4.717, 8.056, -10.311], [6.304, 0.035, -10.286], [3.097, 0.049, -10.318], [6.213, 5.399, -10.291], [10.766, 2.655, -10.184], [7.83, 0.93, -9.711], [6.151, 3.578, -9.732], [3.065, 3.556, -9.734], [4.696, 0.859, -9.676], [4.66, 6.265, -9.684], [11.015, 6.342, -9.656], [7.664, 6.363, -9.615], [1.566, 0.895, -9.611], [9.258, 3.523, -9.584], [7.787, 0.909, -7.784], [6.191, 3.583, -7.799], [3.096, 3.579, -7.793], [4.667, 0.883, -7.771], [4.66, 6.27, -7.781], [10.896, 6.284, -7.781], [7.754, 6.295, -7.755], [9.295, 3.595, -7.732], [1.562, 0.889, -7.732], [4.647, 2.684, -7.193], [6.233, 0.009, -7.181], [7.737, 2.692, -7.168], [6.207, 5.368, -7.175], [13.977, 8.062, -7.168], [3.114, 5.364, -7.179], [9.325, 5.4, -7.178], [10.866, 2.695, -7.166], [3.118, 0.009, -7.141], [-0.003, -0.003, -5.272], [10.87, 2.693, -5.271], [12.426, 5.375, -5.281], [7.77, 8.072, -5.259], [4.655, 2.69, -5.286], [6.209, 5.375, -5.279], [10.878, 8.072, -5.282], [7.754, 2.69, -5.274], [9.32, 5.388, -5.28], [7.767, 0.899, -4.674], [9.313, 3.591, -4.682], [10.875, 6.278, -4.68], [1.551, 0.898, -4.675], [3.106, 3.585, -4.676], [4.659, 6.274, -4.677], [4.666, 0.899, -4.676], [6.205, 3.585, -4.676], [7.763, 6.274, -4.675], [7.765, 0.897, -2.781], [9.318, 3.586, -2.781], [10.871, 6.276, -2.781], [1.553, 0.897, -2.781], [3.106, 3.586, -2.781], [4.659, 6.276, -2.781], [4.659, 0.897, -2.781], [6.212, 3.586, -2.781], [7.765, 6.276, -2.781], [0.0, 0.0, -2.193], [10.871, 2.69, -2.193], [12.424, 5.38, -2.193], [7.765, 8.069, -2.193], [4.659, 2.69, -2.193], [6.212, 5.38, -2.193], [10.871, 8.069, -2.193], [7.765, 2.69, -2.193], [9.318, 5.38, -2.193], [0.0, 0.0, -0.294], [10.871, 2.69, -0.294], [12.424, 5.38, -0.294], [7.765, 8.069, -0.294], [4.659, 2.69, -0.294], [6.212, 5.38, -0.294], [10.871, 8.069, -0.294], [7.765, 2.69, -0.294], [9.318, 5.38, -0.294], [7.765, 0.897, 0.294], [9.318, 3.586, 0.294], [10.871, 6.276, 0.294], [1.553, 0.897, 0.294], [3.106, 3.586, 0.294], [4.659, 6.276, 0.294], [4.659, 0.897, 0.294], [6.212, 3.586, 0.294], [7.765, 6.276, 0.294], [7.765, 0.897, 2.193], [9.318, 3.586, 2.193], [10.871, 6.276, 2.193], [1.553, 0.897, 2.193], [3.106, 3.586, 2.193], [4.659, 6.276, 2.193], [4.659, 0.897, 2.193], [6.212, 3.586, 2.193], [7.765, 6.276, 2.193], [0.0, 0.0, 2.781], [10.871, 2.69, 2.781], [12.424, 5.38, 2.781], [7.765, 8.069, 2.781], [4.659, 2.69, 2.781], [6.212, 5.38, 2.781], [10.871, 8.069, 2.781], [7.765, 2.69, 2.781], [9.318, 5.38, 2.781], [-0.0, -0.003, 4.676], [10.872, 2.685, 4.677], [12.424, 5.38, 4.677], [7.765, 8.07, 4.681], [4.656, 2.692, 4.676], [6.215, 5.382, 4.677], [10.866, 8.071, 4.677], [7.765, 2.69, 4.674], [9.32, 5.381, 4.676], [7.763, 0.896, 5.269], [9.32, 3.586, 5.269], [10.873, 6.278, 5.279], [1.55, 0.892, 5.279], [3.103, 3.588, 5.279], [4.66, 6.274, 5.279], [4.657, 0.902, 5.279], [6.211, 3.588, 5.269], [7.77, 6.276, 5.28], [9.328, 3.586, 7.158], [6.207, 3.596, 7.158], [7.759, 0.888, 7.158], [1.549, 0.881, 7.179], [7.78, 6.28, 7.18], [4.659, 6.27, 7.176], [10.876, 6.28, 7.176], [4.647, 0.908, 7.179], [3.1, 3.589, 7.176], [7.764, 2.69, 7.737], [7.764, 8.069, 7.769], [1.55, 2.679, 7.764], [6.222, 5.383, 7.765], [6.204, 0.008, 7.764], [9.335, 5.368, 7.77], [13.958, 8.06, 7.769], [4.66, 2.71, 7.77], [3.106, 5.38, 7.779], [7.764, 2.69, 9.598], [1.537, 2.619, 9.652], [6.28, 5.402, 9.654], [6.159, 0.049, 9.653], [9.361, 5.357, 9.668], [13.935, 8.045, 9.666], [4.657, 2.738, 9.667], [3.106, -0.001, 9.685], [3.106, 5.381, 9.68], [4.63, 0.946, 10.255], [1.524, 0.846, 10.255], [7.823, 6.275, 10.256], [9.327, 3.558, 10.341], [6.23, 3.609, 10.341], [7.735, 0.903, 10.341], [10.892, 6.304, 10.327], [3.072, 3.591, 10.328], [4.672, 6.247, 10.331], [11.018, 3.929, 12.211], [5.053, 4.871, 12.212], [11.874, 7.312, 12.214], [7.765, 2.685, 12.315], [1.189, 0.369, 12.406], [8.387, 6.215, 12.413], [4.393, 1.46, 12.41], [9.772, 2.339, 15.003], [7.072, 4.596, 15.005], [6.47, 1.129, 15.012], [3.761, 3.467, 15.051], [10.45, 5.779, 15.05], [4.452, 6.892, 15.06], [3.113, 0.007, 15.101], [1.102, 0.406, 17.739], [4.456, 1.554, 17.754], [7.773, 2.7, 17.726], [5.109, 5.002, 17.754], [11.112, 3.846, 17.743], [8.441, 6.139, 17.732], [11.764, 7.312, 17.749], [9.77, 2.319, 20.469], [3.78, 3.46, 20.521], [7.105, 4.617, 20.477], [4.45, 6.926, 20.485], [10.435, 5.769, 20.472], [7.774, 8.072, 20.471], [6.441, 1.164, 20.501], [1.113, 0.419, 23.192], [4.444, 1.536, 23.255], [7.782, 2.699, 23.196], [5.129, 4.998, 23.227], [11.072, 3.87, 23.243], [8.427, 6.156, 23.208], [11.77, 7.293, 23.191]]}}], "notes_on_the_results": {"notes": ["in all of its cells the two crystals have mixed, so the interface isn't abrupt: the barrier there is that of the mixed layer found, and not of the contact's own crystal and face, and the interface energy includes the heat of that reaction, as far as this thin cell and short search let it go", "the search could add or remove atoms at the chemical potentials given, as if from a reservoir, and the interface energy includes what that gained; had the two crystals been their only source, with pure elements left over, the same cells would give 0.87 J/m², or less if those elements reacted in turn", "the bulk lattices, and any relaxation that isn't's, with its printed forces, are from older builds, which hold a lanthanide's 4f shell in the core by other PAW files: pslibrary's, with an added f projector"]}, "run_times": ["structure search with the learned potential PET-MAD, 2 runs (92 to 211 atoms): 500 to 971 s each on 16 vCPUs (AMD EPYC).", "r²SCAN relaxation in our DFT code, 2 runs (92 to 211 atoms): 648 to 2,197 s each on 16 vCPUs (AMD EPYC, Intel Xeon).", "r²SCAN single point of a contact's cell in our DFT code (92 atoms): 63 s on 16 vCPUs (AMD EPYC).", "r²SCAN single point of the bulk semiconductor in our DFT code (4 atoms): 5 s on 16 vCPUs (Intel Xeon).", "r²SCAN single points of the bulk references in our DFT code, 2 runs (2 to 4 atoms): 5 to 9 s each on 8 vCPUs (AMD EPYC, Intel Xeon).", "r²SCAN single points of the bulk references in our DFT code, 2 runs (1 to 2 atoms): 4 to 7 s each on 16 vCPUs (AMD EPYC).", "r²SCAN single point of a contact's cell in our DFT code (211 atoms): 190 s on 32 vCPUs (Intel Xeon)."]}